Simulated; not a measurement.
{"formula": "Nb5Zn", "space_group": "P4/mmm", "property": "optical response and colour of a metal", "method": {"name": "r²SCAN", "program": "dft", "known_error": "In our tests on 21 metals, its reflectance near 633 nm missed the measured one by 4 percentage points in the median, but by 19 to 28 in copper, TiN and AuAl₂, and in an earlier test by 38 in VN."}, "notes": ["The spectrum is that of independent particles, without local fields or spin–orbit coupling. The free electrons' damping isn't calculated, but taken as 0.1 eV. The transitions between bands are smeared by 0.1 eV, and their lifetimes, which would smooth peaks and dips, are left out.", "A reflectance is a flat surface's at normal incidence, and the colour is that of its mirror reflection in daylight. They and ε are means over polarisations. The film is free-standing and has that mean ε, and the sunlight is AM1.5G. The sphere is far smaller than the wavelength, and a value for a range is a mean over photon energy.", "The lowest plasmon is taken as the first energy at which ε₁ rises through zero with an ε₂ under 2, or under 5 if that zero is sharp. The strongest peak of energy loss can lie far higher. Over 8 eV ε₁ often grazes zero, so the plasmon can be many eV wide, and another zero could have counted. Its energy hasn't been tested against measurement."], "structure": {"cell": {"a": 3.359, "c": 9.214}, "sites": [["Nb", "1a", 0, 0, 0], ["Nb", "2g", 0, 0, 0.3434], ["Nb", "2h", 0.5, 0.5, 0.1763], ["Zn", "1d", 0.5, 0.5, 0.5]], "relaxed_in": "r²SCAN", "starting_structure": "a calculated one from the Alexandria database"}, "values": {"unscreened_plasma_energy_of_free_electrons_eV": 5.48, "least_unscreened_plasma_energy_over_polarisations_eV": 4.28, "polarisation_of_plasmon_and_onset": "across c", "lowest_plasmon_eV": 11.09, "interband_onset_eV": null, "reflectance_percent": {"450 nm": 56, "550 nm": 62, "633 nm": 63, "650 nm": 64}, "permittivity_at_633_nm": {"ε1": -7.5, "ε2": 25}, "interband_ε2": {"0.5 eV": 94, "0.75 eV": 69, "1 eV": 51, "1.25 eV": 43, "1.5 eV": 38, "2 eV": 25, "3 eV": 18, "5 eV": 15}, "plasmonic_quality_−ε1/ε2_at_633_nm": 0.3, "colour_CIELAB": {"L*": 83, "a*": 0, "b*": 5, "C*": 5}, "sunlight_absorbed_by_an_opaque_piece_percent": 33, "daylight_through_a_10_nm_film_percent": 18, "width_of_hyperbolic_range_eV": 0.0, "absorption_of_a_small_sphere_in_water_um2_per_um3": {"400 to 700 nm": 13, "700 to 1350 nm": 3.4}, "mean_interband_ε2_from_800_to_2500_nm": 56}, "ground_state": {"method": "r²SCAN", "program": "dft", "energy_above_hull_meV_per_atom": 31, "magnetic_order": "none"}, "notes_on_the_results": {"notes": ["The free electrons' plasma energy is 5.48 eV (6.0 across c and 4.3 along c). The plasmon is given for light polarised across c, where the crystal conducts best. With the transitions between bands, the lowest plasmon lies at 11.09 eV, where that polarisation's ε₁ rises through zero and ε₂, with the free electrons' part, is 1.3.", "For light polarised across c, the ε₂ of the transitions between bands is already over 1 at 0.3 eV, the lowest energy that is looked at, so no onset is given. A clear window, in which it stays under 1 just above the plasmon, is looked for only where the plasmon lies under 5 eV.", "At 633 nm, depending on the polarisation, it reflects 62% across c and 66% along c, a contrast of 4 points.", "The absorption of a small sphere of it in water has no strong, clear peak between 0.5 and 5 eV, but rises to 33 μm² per μm³ by 5 eV. The sphere's plasmon needs ε₁ near −3.5 and a small ε₂.", "From 4.04 eV to 4.26 eV, ε₁ is negative for one polarisation and positive for another. But to count as hyperbolic it has to be larger in size than ε₂ in both, and no such range is 0.05 eV wide. Within that stretch it comes nearest at 4.13 eV, where ε is −0.56 + 14i across c and 0.64 + 16i along c."]}, "run_times": {"this_property": ["r²SCAN single point with independent-particle optics (6 atoms, 588 k-points, 57 empty bands, k·p interpolation between the k-points): 12 min on 4 vCPUs (AMD EPYC)."]}}